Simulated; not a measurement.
{"title": "A matched pair for the selective deposition of Ru: RuO₄, with MeSO₃H as the inhibitor, on Cu(111) and on SiOCH", "precursor": "RuO₄ [ruthenium tetroxide]", "inhibitor": "MeSO₃H [methanesulfonic acid]", "co-reactant": "H₂ [hydrogen]", "series": ["Selective deposition: RuO₄ [ruthenium tetroxide], after each inhibitor, on two surfaces. The first is bare Cu(111), and the second is methylated amorphous SiO₂ (a model of SiOCH), with 2.8 Si–CH₃ and 1.4 OH per nm²"], "method": "Plane-wave PAW DFT, on periodic slabs. Learned potentials quenched any glass and proposed the poses and paths, and r²SCAN+rVV10 refined the lowest, so it gives the structures, bond lengths and charges. The other functionals' energies are single points on those structures, with hybrids only where the slab has a gap. A lower pose or path may exist, and only a few sorts of first reaction were searched. On a layer those were up to three sorts at what is left of the surface, and one attack on the inhibitor.", "known_errors": "Such calculations failed our test of whether they predict a measured selectivity. A kinetic rule, which we fixed beforehand, turned their energies into a call of growth on one surface, on the other, or with no selectivity. It was right for 22 of 50 published cases (44%), where always saying “no selectivity” is right for 25. Of the 25 selective cases it got 6 and had 3 backwards, and it called 9 of the other 25 selective. Where all the functionals agreed it was right for 19 of 38. On 24 further cases it got 11, as does that same guess. This tests the slabs, the energies and that rule together, and says nothing of any one energy's accuracy. The simpler comparisons of rates that are given here weren't tested themselves, and neither they nor the methods' agreement should be read as a forecast of whether or where a film grows. Each surface is one small, ideal patch, which is taken to stay as it is. A rate is that of the most reactive site that was found, however scarce, so a face with few such sites can seem as reactive as one with many. Steps, grain boundaries, dirt, later reactions, the precursor's decomposition in the gas and the growth of nuclei are left out, so a ratio of first steps' rates isn't a film's selectivity. This method's transition states missed our check against measurements: r²SCAN+rVV10 put 18 of 19, mostly of small molecules on silicon and metals, lower against the gas than experiments do, and was off by 0.38 eV on average (76% of their mean size, or 3.7 decades in a rate at 250 °C), and rev-vdW-DF2 by 0.30 eV (59%). A second check judged r²SCAN+rVV10's mean errors by pass marks that we fixed beforehand. Its measurements are mostly of small molecules, and its desorptions mostly of weakly bound ones, near 200 K. The 55 free-energy barriers to desorption from metals were 22% off, mostly too high, which passes, but is no better than guessing one value for all (rev-vdW-DF2 was 30% off, mostly too low, and misses). Without Au and Ag r²SCAN+rVV10's error is 32%, which would miss. The 31 on bare oxides and graphite were 18% off, which passes (rev-vdW-DF2 was 29% off, and misses). The 20 prefactors of desorption were 1.5 decades off, mostly too high, which only just passes, but is no better than guessing one value for all. The 16 free-energy barriers to a first reaction on metals were 26% off, mostly too low, which misses (rev-vdW-DF2 was 26% off, mostly too low, and misses). The 14 free-energy barriers to a layer's decomposition on metals were 51% off, mostly too high, which misses, and is no better than guessing one value for all (rev-vdW-DF2 was 50% off, and misses). The worst was four times too high, in a perfect layer that left its fragments no free site, and 3 more layers gave no value. The 10 chances that a precursor reacts at a collision were 4.2 decades off, too high in 8, which misses, and is no better than guessing one value for all (rev-vdW-DF2 was 4.0 decades off, too high in 8, and misses). About half of those references are our estimates from the dose that saturates a face, whereas the calculation is for its best site. The 12 chances that H₂ or CH₄ reacts at a collision with a metal were 1.6 decades off, too high in 12, which passes (rev-vdW-DF2 was 1.0 decades off, too high in 10, and passes). The 43 full layers' densities were 27% off, which misses. On metals the outcome was right for 42 of 43 molecules that react on heating, and 18 of 27 that leave whole, which misses. Another 5 of its slowest cases hadn't ended. No rate was checked for a precursor of Mo, Ru or Hf, on a native oxide, or for any precursor on a layer. The SiOCH slab may not be in its lowest form. ", "definitions": "Energies are electronic ones, in eV, with no zero-point term. A binding energy, a top and a reaction energy count from the surface and the molecule apart, and are negative where they lie lower. A reaction's top is its highest saddle, or what stands in for one, and its products may lie higher still. Its barrier is that top above the whole molecule's bound state, as it's given. No barrier was searched between that state and the gas or a path's start, so the desorption barrier is taken as the binding's size. A reaction's values are those of the site where its path was followed, and its product may lie lower at another. A table of the fastest reaction's rates takes each method's own fastest at each temperature. But on a layer each reaction's way in from the gas was followed too, and gives the top where it's the harder step. A layer's loss counts from the intact layer, with any co-reactant apart. It's that of one of the better-held molecules, so a weaker one may go sooner, and the last ones later. A method that has no value for it is given r²SCAN+rVV10's in the fates. Those and the uptakes are a freshly dosed layer's, before any co-reactant. A star marks what is bound to the surface, and ·H a molecule or ligand that has taken up a hydrogen.", "rates": {"about": "Rates are by transition-state theory, from each named method's energies on r²SCAN+rVV10's structures, with a value for each temperature. The spread is the range of the methods' logarithms. rev-vdW-DF2 and optB88-vdW are close kin, so their agreement shows little. Gases are ideal, with their translation, rigid rotation, symmetry number and spin. Calculated vibrations are r²SCAN+rVV10's harmonic ones, of the whole molecule and of the surface's light atoms that it engages. A small imaginary one counts as real, and any under 50 cm⁻¹ is raised to that. Vibrations from the clean face are r²SCAN+rVV10's harmonic ones for the same sort of state without the inhibitor, so they leave out any entropy that crowding takes. Estimated vibrations come from a rule of ours, which turns a gas's rigid motions into soft vibrations and is fitted to calculated ones, so their prefactors are only typical ones. On 919 calculated states, most of them outside that fit, it misses the free energy's thermal part by 12% on average (about 13-fold in a rate at 280 °C), and by far more with bulky ligands, so it's shifted to match a like calculated state where there is one. Every site is taken to cover 0.2 nm², to match the calculated one, to ignore its neighbours and to trap each molecule that strikes it while it's empty. Desorption follows from that by detailed balance. “At once” marks a constant over kT/h, about 10¹³ s⁻¹, where this theory fails and no spread is given. A reaction's rate is how fast an unreacted site is converted for good, if that were its only reaction. A product can fall back until its by-product leaves, or until a further step uses it up, which is assumed to take a second. Only the time that a site spends unreacted is counted, so a rate can exceed that step's. A layer's group that leaves as a molecule counts as lost only once it's in the gas. An H atom that splits off an arriving molecule on a metal is assumed not to return. The rate includes the wait for a molecule, so it can't exceed the collisions, and methods that all reach that limit may still differ on the barrier. Tunnelling, other conformers and a weakly bound molecule's free gliding are left out, so the spread isn't the whole error. These are single steps on an ideal face, and not rates of growth.", "celsius": [150, 250, 350], "pressures_Pa": {"precursor": 10, "inhibitor": 100, "co-reactant": 100}}, "surfaces": {"Cu(111)": {"is": "bare Cu(111)", "work_function_eV": {"r²SCAN+rVV10": 4.93}}, "SiOCH": {"is": "methylated amorphous SiO₂ (a model of SiOCH), with 2.8 Si–CH₃ and 1.4 OH per nm²", "note": "This is one patch of 1.5 nm² of one glass, whose sites differ from each other and from other patches'. It has strained small rings, and hollows about 5 Å deep. Its methyls are all on top, where a real low-k film also has them inside, and often pores.", "slab's_band_edges_from_the_vacuum_eV": {"r²SCAN+rVV10": {"highest_filled": -7.73, "lowest_empty": -1.43}, "HSE06-D3(BJ)": {"highest_filled": -8.57, "lowest_empty": -1.24}}}}, "precursor_on_the_clean_surfaces": {"Cu(111)": {"cell": "0.88 nm², 64 atoms before the gas, 4×4 k-points and 540 eV", "whole_molecule": {"held_by": "9 bonds between its O and the face's Cu and 1 bond between its Ru and the face's Cu", "shortest_distances_Å": {"its O to the face's Cu": 1.97, "its Ru to the face's Cu": 2.66}, "its_most_stretched_bond": "Ru–O, by 14%", "bader_charge_of_the_bound_molecule_e": -1.94, "binding_energy_eV": {"r²SCAN+rVV10": -3.62, "rev-vdW-DF2": -2.58, "optB88-vdW": -2.7, "spread": "1.04 eV (29%)"}, "vibrations": "calculated", "desorption": {"log10_prefactor_per_second_at_250_C": 16.9, "log10_rate_constant_per_second": {"r²SCAN+rVV10": [-25.5, -17.4, -11.9], "rev-vdW-DF2": [-13.1, -7.3, -3.5], "optB88-vdW": [-14.5, -8.4, -4.4], "spread": [12.4, 10.1, 8.4]}}}, "fastest_reaction_by_r²SCAN+rVV10_at_250_C": {"equation": "RuO₄ → RuO₃* + O*", "doubts": ["Some of these results are doubtful; see the notes after them."], "sort": "scission of its Ru–O bond", "lengths_at_its_top_Å": {"Ru–O, parting": 2.71}, "bader_charge_of_the_gas's_atoms_at_its_end_e": -2.28, "barrier_eV": {"r²SCAN+rVV10": 0.81, "rev-vdW-DF2": 0.79, "optB88-vdW": 0.8, "spread": "0.02 eV (2%)"}, "top_eV": {"r²SCAN+rVV10": -2.81, "rev-vdW-DF2": -1.79, "optB88-vdW": -1.9, "spread": "1.02 eV (36%)"}, "reaction_energy_eV": {"r²SCAN+rVV10": -3.31, "rev-vdW-DF2": -2.19, "optB88-vdW": -2.28, "spread": "1.12 eV (34%)"}, "vibrations": "calculated", "log10_prefactor_per_second_at_250_C": 13.0, "notes_on_the_results": {"doubts": ["By r²SCAN+rVV10 at 250 °C its product mostly falls back, so its rate rests on the assumed further step, and would be higher if that is quicker, as when its parts move apart on the metal or one of them desorbs.", "One of its bonds parts where no saddle was located, so its saddle is that of another stage.", "Its reaction energy is that of a lower form of the product, to which no way was calculated."]}}, "log10_rate_of_the_fastest_reaction_per_site_per_second": {"r²SCAN+rVV10": [-3.0, -2.3, -1.9], "rev-vdW-DF2": [-3.9, -3.1, -2.5], "optB88-vdW": [-4.2, -3.3, -2.7], "spread": [1.2, 1.0, 0.8]}}, "SiOCH": {"cell": "1.45 nm², 109 atoms before the gas, 1×1 k-points and 540 eV", "doubts": ["Some of these results are doubtful; see the notes after them."], "whole_molecule": {"held_by": "1 hydrogen bond between its O and the face's H", "shortest_distances_Å": {"its O to the face's H": 2.04}, "bader_charge_of_the_bound_molecule_e": -0.03, "binding_energy_eV": {"r²SCAN+rVV10": -0.6, "rev-vdW-DF2": -0.48, "optB88-vdW": -0.69, "HSE06-D3(BJ)": -0.7, "ωB97M-V": -0.58, "spread": "0.22 eV (37%)"}, "vibrations": "calculated", "desorption": {"log10_prefactor_per_second_at_250_C": 15.4, "log10_rate_constant_per_second": {"r²SCAN+rVV10": [9.5, 10.7, 11.4], "rev-vdW-DF2": [11.0, 11.9, 12.5], "optB88-vdW": [8.5, 9.8, 10.7], "HSE06-D3(BJ)": [8.4, 9.8, 10.6], "ωB97M-V": [9.8, 10.9, 11.6], "spread": [2.6, 2.1, 1.9]}}}, "fastest_reaction_by_r²SCAN+rVV10_at_250_C": {"equation": "C–H* + RuO₄ → C–(RuO₄·H)*", "doubts": ["Some of these results are doubtful; see the notes after them."], "sort": "addition of the face's C–H to two of its oxo ligands", "lengths_at_its_top_Å": {"C–H, parting": 1.49, "H–O, forming": 1.12, "O–C, forming": 2.27}, "bader_charge_of_the_gas's_atoms_at_its_end_e": -1.21, "barrier_eV": {"r²SCAN+rVV10": 1.39, "rev-vdW-DF2": 1.3, "optB88-vdW": 1.37, "HSE06-D3(BJ)": 1.3, "ωB97M-V": 1.37, "spread": "0.09 eV (6%)"}, "top_eV": {"r²SCAN+rVV10": 0.78, "rev-vdW-DF2": 0.83, "optB88-vdW": 0.68, "HSE06-D3(BJ)": 0.6, "ωB97M-V": 0.79, "spread": "0.23 eV (29%)"}, "reaction_energy_eV": {"r²SCAN+rVV10": -1.36, "rev-vdW-DF2": -1.07, "optB88-vdW": -1.23, "HSE06-D3(BJ)": -2.16, "ωB97M-V": -2.54, "spread": "1.47 eV (108%)"}, "vibrations": "calculated", "log10_prefactor_per_second_at_250_C": 11.5, "notes_on_the_results": {"doubts": ["Its reaction energy is that of a lower form of the product, to which no way was calculated."]}}, "log10_rate_of_the_fastest_reaction_per_site_per_second": {"r²SCAN+rVV10": [-8.9, -7.2, -6.0], "rev-vdW-DF2": [-9.5, -7.7, -6.4], "optB88-vdW": [-7.7, -6.3, -5.2], "HSE06-D3(BJ)": [-6.7, -5.4, -4.5], "ωB97M-V": [-9.0, -7.3, -6.1], "spread": [2.8, 2.3, 1.9]}, "other_reactions": [{"equation": "O–H* + RuO₄ → O–RuO₃(OH)*", "r²SCAN+rVV10": {"top_eV": 0.74, "reaction_energy_eV": 0.54}, "notes_on_the_results": {"doubts": ["At 250 °C its product mostly falls back."]}}], "notes_on_the_results": {"doubts": ["The search for poses also met a reacted state at about -1.7 eV in r²SCAN+rVV10, below the bound molecule and every product on the surface that is given. No path to it is given, so the molecule may be held more firmly than these values and rates suggest."]}}}, "inhibitor_on_the_clean_surfaces": {"Cu(111)": {"cell": "0.88 nm², 64 atoms before the gas, 4×4 k-points and 540 eV", "whole_molecule": {"held_by": "1 bond between its O and the face's Cu", "shortest_distances_Å": {"its O to the face's Cu": 2.15}, "bader_charge_of_the_bound_molecule_e": -0.08, "binding_energy_eV": {"r²SCAN+rVV10": -0.71, "rev-vdW-DF2": -0.5, "optB88-vdW": -0.59, "spread": "0.21 eV (30%)"}, "vibrations": "calculated", "desorption": {"log10_prefactor_per_second_at_250_C": 16.6, "log10_rate_constant_per_second": {"r²SCAN+rVV10": [8.9, 10.4, 11.4], "rev-vdW-DF2": [11.4, 12.4, 13.1], "optB88-vdW": [10.4, 11.6, 12.4], "spread": [2.5, 2.0, 1.7]}}}, "fastest_reaction_by_r²SCAN+rVV10_at_250_C": {"equation": "MeSO₃H → O₃SMe* + H*, by O–H scission", "doubts": ["Some of these results are doubtful; see the notes after them."], "sort": "scission of its O–H bond", "lengths_at_its_top_Å": {"O–H, parting": 1.3}, "bader_charge_of_the_gas's_atoms_at_its_end_e": -1.02, "barrier_eV": {"r²SCAN+rVV10": 0.34, "rev-vdW-DF2": 0.45, "optB88-vdW": 0.48, "spread": "0.14 eV (41%)"}, "top_eV": {"r²SCAN+rVV10": -0.37, "rev-vdW-DF2": -0.05, "optB88-vdW": -0.1, "spread": "0.32 eV (86%)"}, "vibrations": "calculated", "log10_prefactor_per_second_at_250_C": 12.7, "notes_on_the_results": {"doubts": ["By r²SCAN+rVV10 at 250 °C its H could return within a second, so its rate holds only if that H is carried off.", "Its reaction energy is that of a lower form of the product, to which no way was calculated."]}}, "log10_rate_of_the_fastest_reaction_per_site_per_second": {"r²SCAN+rVV10": [5.4, 5.2, 4.9], "rev-vdW-DF2": [3.1, 2.7, 2.5], "optB88-vdW": [3.8, 3.3, 3.0], "spread": [2.3, 2.5, 2.4]}, "other_reactions": [{"equation": "MeSO₃H → CH₃O₃S* + H*, by C–H scission", "doubts": ["Some of these results are doubtful; see the notes after them."], "r²SCAN+rVV10": {"top_eV": 0.71}, "notes_on_the_results": {"doubts": ["Its reaction energy is that of a lower form of the product, to which no way was calculated."]}}]}, "SiOCH": {"cell": "1.45 nm², 109 atoms before the gas, 1×1 k-points and 540 eV", "whole_molecule": {"held_by": "1 hydrogen bond between its O and the face's H and 1 hydrogen bond between its H and the face's O", "shortest_distances_Å": {"its O to the face's H": 1.79, "its H to the face's O": 1.86}, "bader_charge_of_the_bound_molecule_e": -0.01, "binding_energy_eV": {"r²SCAN+rVV10": -0.98, "rev-vdW-DF2": -0.91, "optB88-vdW": -1.1, "HSE06-D3(BJ)": -1.06, "ωB97M-V": -1.0, "spread": "0.19 eV (19%)"}, "vibrations": "calculated", "desorption": {"log10_prefactor_per_second_at_250_C": 17.7, "log10_rate_constant_per_second": {"r²SCAN+rVV10": [7.2, 9.3, 10.6], "rev-vdW-DF2": [8.0, 9.9, 11.1], "optB88-vdW": [5.8, 8.1, 9.6], "HSE06-D3(BJ)": [6.3, 8.5, 9.9], "ωB97M-V": [7.0, 9.0, 10.4], "spread": [2.2, 1.8, 1.5]}}}, "fastest_reaction_by_r²SCAN+rVV10_at_250_C": {"equation": "OH* + MeSO₃H → O₃SMe* + H₂O", "doubts": ["Some of these results are doubtful; see the notes after them."], "sort": "condensation of its O–H with the face's O–H group", "lengths_at_its_top_Å": {"O–H, parting": 1.83, "Si–O, parting": 2.32, "H–O, forming": 0.97, "Si–O, forming": 1.69}, "barrier_eV": {"r²SCAN+rVV10": 0.91, "rev-vdW-DF2": 0.96, "optB88-vdW": 0.99, "HSE06-D3(BJ)": 1.03, "ωB97M-V": 0.91, "spread": "0.12 eV (13%)"}, "top_eV": {"r²SCAN+rVV10": -0.06, "rev-vdW-DF2": 0.05, "optB88-vdW": -0.11, "HSE06-D3(BJ)": -0.03, "ωB97M-V": -0.09, "spread": "0.16 eV"}, "reaction_energy_with_the_by_product_in_the_gas_eV": {"r²SCAN+rVV10": -0.25, "rev-vdW-DF2": -0.19, "optB88-vdW": -0.31, "HSE06-D3(BJ)": -0.32, "ωB97M-V": -0.31, "spread": "0.13 eV (52%)"}, "desorption_barrier_of_the_by_product_eV": {"r²SCAN+rVV10": 0.39, "rev-vdW-DF2": 0.38, "optB88-vdW": 0.45, "HSE06-D3(BJ)": 0.4, "ωB97M-V": 0.37, "spread": "0.08 eV (21%)"}, "vibrations": "calculated", "log10_prefactor_per_second_at_250_C": 12.3, "notes_on_the_results": {"doubts": ["Another proposed path, which might be lower, came to nothing in DFT.", "A stretch of its way has no located saddle, and a higher one may lie there.", "One of its bonds parts where no saddle was located, so its saddle is that of another stage."]}}, "log10_rate_of_the_fastest_reaction_per_site_per_second": {"r²SCAN+rVV10": [-0.6, -0.6, -0.5], "rev-vdW-DF2": [-2.0, -1.7, -1.4], "optB88-vdW": [-0.2, -0.1, -0.1], "HSE06-D3(BJ)": [-1.1, -0.9, -0.8], "ωB97M-V": [-0.3, -0.3, -0.3], "spread": [1.8, 1.6, 1.3]}, "other_reactions": [{"equation": "MeSO₃H → O₃SMe* + H*, by O–H scission, opening one of the face's Si–O bonds", "r²SCAN+rVV10": {"top_eV": 0.49}, "notes_on_the_results": {"doubts": ["At 250 °C its product mostly falls back."]}}]}}, "inhibitor_layers": {"Cu(111)": {"form": "a layer of CH₃SO₃ from MeSO₃H, held by O–Cu bonds (MeSO₃H → CH₃SO₃* + ½ H₂)", "molecules_in_the_cell": 8, "molecules_per_nm2": 5.4, "height_Å": 4.7, "bonds_to_the_face": {"O–Cu": {"for_each_molecule": 2.5, "mean_Å": 2.07}}, "share_of_the_face_hidden_from_above": 0.98, "widest_opening_from_above_Å": 0.8, "widest_opening_with_one_missing_Å": 2.4, "energy_of_adding_the_first_eV": {"r²SCAN+rVV10": -1.39, "rev-vdW-DF2": -0.95, "optB88-vdW": -1.07, "spread": "0.44 eV (32%)"}, "loss_by_heat": {"equation": "CH₃O₃S* → CH₃O₂S* + O*", "doubts": ["An acid's layer on a metal may also decompose by C–H scission, which wasn't searched, and so may go far sooner than this.", "Some of these results are doubtful; see the notes after them."], "top_eV": {"r²SCAN+rVV10": 1.83, "rev-vdW-DF2": 1.58, "optB88-vdW": 1.56, "spread": "0.27 eV (15%)"}, "reaction_energy_eV": {"r²SCAN+rVV10": 0.86, "rev-vdW-DF2": 0.8, "optB88-vdW": 0.75, "spread": "0.11 eV (13%)"}, "vibrations": "calculated and estimated", "log10_rate_of_crossing_its_top_per_molecule_per_second": {"r²SCAN+rVV10": [-7.8, -3.8, -1.0], "rev-vdW-DF2": [-4.9, -1.4, 1.0], "optB88-vdW": [-4.7, -1.2, 1.1], "spread": [3.1, 2.6, 2.1]}, "notes_on_the_results": {"doubts": ["By r²SCAN+rVV10 at 250 °C its product mostly falls back, so its rate of crossing is an upper limit on its decomposing by this path.", "In CH₃O₃S* → CH₃O₂S* + O* nothing was followed to the gas. Its products lie where the path ended, which may be far above their lowest places. So the molecule may decompose nearly as fast as it crosses that top."]}}}, "SiOCH": {"form": "a layer of CH₃SO₃ from MeSO₃H, held by O–Si bonds, in place of some of the face's OH (MeSO₃H + OH* → CH₃SO₃* + H₂O)", "doubts": ["Some of these results are doubtful; see the notes after them."], "molecules_in_the_cell": 1, "molecules_per_nm2": 0.7, "height_Å": 2.0, "bonds_to_the_face": {"O–Si": {"for_each_molecule": 1.0, "mean_Å": 1.66}}, "share_of_the_face_hidden_from_above": 0.16, "widest_opening_from_above_Å": 11.2, "face's_protons_left_in_the_cell": {"O–H": 1}, "energy_of_adding_the_first_eV": {"r²SCAN+rVV10": -0.25, "rev-vdW-DF2": -0.2, "optB88-vdW": -0.32, "HSE06-D3(BJ)": -0.31, "ωB97M-V": -0.31, "spread": "0.12 eV (48%)"}, "loss_by_H₂": {"equation": "CH₃O₃S* + H₂ → MeSO₃H + H*", "top_eV": {"r²SCAN+rVV10": 1.7, "rev-vdW-DF2": 1.6, "optB88-vdW": 1.67, "HSE06-D3(BJ)": 1.6, "ωB97M-V": 1.75, "spread": "0.15 eV (9%)"}, "reaction_energy_with_the_by_product_in_the_gas_eV": {"r²SCAN+rVV10": 1.34, "rev-vdW-DF2": 1.17, "optB88-vdW": 1.35, "HSE06-D3(BJ)": 1.26, "ωB97M-V": 1.33, "spread": "0.18 eV (13%)"}, "vibrations": "calculated", "log10_rate_per_molecule_per_second": {"r²SCAN+rVV10": [-18.7, -14.6, -11.8], "rev-vdW-DF2": [-17.6, -13.7, -11.0], "optB88-vdW": [-18.4, -14.3, -11.5], "HSE06-D3(BJ)": [-17.5, -13.6, -11.0], "ωB97M-V": [-19.4, -15.1, -12.2], "spread": [1.9, 1.5, 1.2]}}, "notes_on_the_results": {"doubts": ["The layer that we call full hides 16% of the face, not counting the face's own groups, and has an opening 11.2 Å wide. Molecules in another form might fill that."]}}}, "precursor_on_a_full_layer": {"Cu(111)": {"cell": "1.48 nm², with 172 atoms in the slab and its layer, 2×2 k-points and a cutoff of 540 eV", "doubts": ["Some of these results are doubtful; see the notes after them."], "not_searched": ["The products of scission of its Ru–O bond didn't keep their bonds as DFT relaxed them."], "whole_molecule": {"held_by": "the charge that it has traded with the surface, with no bond or hydrogen bond, going by distances", "shortest_distances_Å": {"its O to an inhibitor's H": 2.33}, "height_of_its_Ru_above_the_undisturbed_layer's_highest_heavy_atom_Å": 2.6, "bader_charge_of_the_bound_molecule_e": -0.43, "binding_energy_eV": {"r²SCAN+rVV10": -0.77, "rev-vdW-DF2": -0.6, "optB88-vdW": -0.72, "spread": "0.17 eV (22%)"}, "vibrations": "estimated", "desorption": {"log10_prefactor_per_second_at_250_C": 15.4, "log10_rate_constant_per_second": {"r²SCAN+rVV10": [7.6, 9.1, 10.1], "rev-vdW-DF2": [9.6, 10.7, 11.5], "optB88-vdW": [8.2, 9.6, 10.5], "spread": [2.0, 1.6, 1.4]}}}, "fastest_reaction_by_r²SCAN+rVV10_at_250_C": {"equation": "[CH₂O₃S]H* + RuO₄ → [CH₂O₃S]ORuO₂(OH)*, where the inhibitor's group is in square brackets", "doubts": ["Some of these results are doubtful; see the notes after them."], "sort": "an attack at a C–H bond of the inhibitor's, whose carbon is bonded to S", "lengths_at_its_top_Å": {"C–H, parting": 1.59, "H–O, forming": 1.06, "C–O, forming": 2.2}, "barrier_eV": {"r²SCAN+rVV10": 1.5, "rev-vdW-DF2": 1.49, "optB88-vdW": 1.52, "spread": "0.03 eV (2%)"}, "top_eV": {"r²SCAN+rVV10": 0.74, "rev-vdW-DF2": 0.89, "optB88-vdW": 0.8, "spread": "0.15 eV (20%)"}, "reaction_energy_eV": {"r²SCAN+rVV10": -1.19, "rev-vdW-DF2": -0.86, "optB88-vdW": -0.98, "spread": "0.33 eV (28%)"}, "vibrations": "estimated", "log10_prefactor_per_second_at_250_C": 11.6, "notes_on_the_results": {"doubts": ["Its saddle wasn't followed down to the reactants and the products.", "The search met a form of the layer that lies 0.16 eV below the one that it was given, and its energies count from that."]}}, "log10_rate_of_the_fastest_reaction_per_site_per_second": {"r²SCAN+rVV10": [-9.0, -7.3, -6.0], "rev-vdW-DF2": [-10.8, -8.7, -7.3], "optB88-vdW": [-9.8, -7.9, -6.6], "spread": [1.8, 1.4, 1.3]}, "notes_on_the_results": {"doubts": ["The bound precursor is partly or wholly an ion, with no bond to the face or the layer. Such ions repel, so this binding holds only for about one to a cell, and doesn't show that they would fill the sites. No hybrid checked that transfer of charge, which semilocal functionals tend to overstate.", "The search met a form of the layer that lies 0.16 eV below the one that it was given, and its energies count from that.", "The search moved inhibitors by up to 1.9 Å across the face, and the energies include that. No barrier to those moves was calculated, so the layer may block more than this shows."]}}, "SiOCH": {"cell": "1.45 nm², with 115 atoms in the slab and its layer, 1×1 k-points and a cutoff of 540 eV", "not_searched": ["The clean face's reaction O–H* + RuO₄ → O–RuO₃(OH)* wasn't searched here."], "whole_molecule": {"held_by": "no bond or hydrogen bond, going by distances", "shortest_distances_Å": {"its Ru to the face's O": 3.47}, "height_of_its_Ru_above_the_undisturbed_layer's_highest_heavy_atom_Å": -2.1, "bader_charge_of_the_bound_molecule_e": -0.04, "binding_energy_eV": {"r²SCAN+rVV10": -0.48, "rev-vdW-DF2": -0.4, "optB88-vdW": -0.61, "HSE06-D3(BJ)": -0.62, "ωB97M-V": -0.47, "spread": "0.22 eV (46%)"}, "vibrations": "estimated", "desorption": {"log10_prefactor_per_second_at_250_C": 15.4, "log10_rate_constant_per_second": {"r²SCAN+rVV10": [11.0, 11.9, 12.4], "rev-vdW-DF2": [11.9, 12.6, 13.0], "optB88-vdW": [9.5, 10.6, 11.4], "HSE06-D3(BJ)": [9.3, 10.5, 11.3], "ωB97M-V": [11.2, 12.0, 12.5], "spread": [2.6, 2.1, 1.7]}}}, "fastest_reaction_by_r²SCAN+rVV10_at_250_C": {"equation": "C–H* + RuO₄ → C–(RuO₄·H)*", "sort": "addition of the face's C–H to two of its oxo ligands", "lengths_at_its_top_Å": {"C–H, parting": 1.47, "H–O, forming": 1.13, "O–C, forming": 2.23}, "barrier_eV": {"r²SCAN+rVV10": 1.29, "rev-vdW-DF2": 1.31, "optB88-vdW": 1.35, "HSE06-D3(BJ)": 1.29, "ωB97M-V": 1.3, "spread": "0.06 eV (5%)"}, "top_eV": {"r²SCAN+rVV10": 0.81, "rev-vdW-DF2": 0.9, "optB88-vdW": 0.74, "HSE06-D3(BJ)": 0.66, "ωB97M-V": 0.84, "spread": "0.24 eV (30%)"}, "reaction_energy_eV": {"r²SCAN+rVV10": -0.72, "rev-vdW-DF2": -0.41, "optB88-vdW": -0.59, "HSE06-D3(BJ)": -1.54, "ωB97M-V": -1.94, "spread": "1.53 eV (212%)"}, "vibrations": "calculated and from the clean face and estimated", "log10_prefactor_per_second_at_250_C": 11.7}, "log10_rate_of_the_fastest_reaction_per_site_per_second": {"r²SCAN+rVV10": [-9.0, -7.4, -8.0], "rev-vdW-DF2": [-10.2, -10.1, -9.3], "optB88-vdW": [-8.3, -8.3, -8.6], "HSE06-D3(BJ)": [-7.3, -5.9, -4.9], "ωB97M-V": [-9.4, -7.5, -6.3], "spread": [2.9, 4.2, 4.4]}, "other_reactions": [{"equation": "[CH₂O₃S]H* + RuO₄ → [CH₂O₃S]ORuO₂(OH)*, where the inhibitor's group is in square brackets", "doubts": ["Some of these results are doubtful; see the notes after them."], "r²SCAN+rVV10": {"top_eV": 1.12, "reaction_energy_eV": -0.84}, "notes_on_the_results": {"doubts": ["Its saddle wasn't followed down to the reactants and the products."]}}]}}, "precursor_on_a_layer_with_one_molecule_missing": {"Cu(111)": {"cell": "1.48 nm², with 164 atoms in the slab and its layer, 2×2 k-points and a cutoff of 540 eV", "doubts": ["Some of these results are doubtful; see the notes after them."], "not_searched": ["No further reaction was searched, since in the learned potential the precursor reacts freely with the face itself."], "whole_molecule": {"held_by": "bonding of its O to the face's Cu", "shortest_distances_Å": {"its O to the face's Cu": 2.0}, "height_of_its_Ru_above_the_undisturbed_layer's_highest_heavy_atom_Å": -1.0, "bader_charge_of_the_bound_molecule_e": -1.01, "binding_energy_eV": {"r²SCAN+rVV10": -2.03, "rev-vdW-DF2": -1.23, "optB88-vdW": -1.44, "spread": "0.80 eV (39%)"}, "vibrations": "estimated", "desorption": {"log10_prefactor_per_second_at_250_C": 17.0, "log10_rate_constant_per_second": {"r²SCAN+rVV10": [-7.1, -2.5, 0.7], "rev-vdW-DF2": [2.5, 5.3, 7.2], "optB88-vdW": [-0.1, 3.2, 5.4], "spread": [9.6, 7.8, 6.5]}}}, "fastest_reaction_by_r²SCAN+rVV10_at_250_C": {"equation": "RuO₄ → RuO₃* + O*", "doubts": ["Some of these results are doubtful; see the notes after them."], "sort": "scission of its Ru–O bond", "lengths_at_its_top_Å": {"Ru–O, parting": 2.78}, "reaction_energy_eV": {"r²SCAN+rVV10": -1.43, "rev-vdW-DF2": -0.26, "optB88-vdW": -0.43, "spread": "1.17 eV (82%)"}, "vibrations": "from the clean face and estimated", "log10_prefactor_per_second_at_250_C": 13.2, "notes_on_the_results": {"doubts": ["By r²SCAN+rVV10 at 250 °C its product mostly falls back, so its rate rests on the assumed further step, and would be higher if that is quicker, as when its parts move apart on the metal or one of them desorbs.", "The search met a form of the layer that lies 0.38 eV below the one that it was given, and its energies count from that.", "The search moved inhibitors by up to 3.5 Å across the face, and the energies include that. No barrier to those moves was calculated, so the layer may block more than this shows."]}}, "log10_rate_of_the_fastest_reaction_per_site_per_second": {"r²SCAN+rVV10": [-7.1, -5.6, -4.6], "rev-vdW-DF2": [-11.3, -10.1, -10.4], "optB88-vdW": [-11.9, -9.5, -9.1], "spread": [4.8, 4.5, 5.8]}, "notes_on_the_results": {"doubts": ["The search met a form of the layer that lies 0.38 eV below the one that it was given, and its energies count from that.", "The search moved inhibitors by up to 3.2 Å across the face, and the energies include that. No barrier to those moves was calculated, so the layer may block more than this shows."]}}, "SiOCH": "The cell holds one molecule, so this is the clean surface."}, "comparison": {"about": "These are calculated steps on ideal slabs, and no forecast of whether or where a film grows, even where the methods agree. A rule that we built on such steps called 22 of 50 published cases of selective deposition rightly (44%), where always saying “no selectivity” gets 25. What follows comes from the same states as the rates above. The precursor's uptake is how often an empty site gains it for at least a second. Where the bound molecule stays that long, every collision is assumed to count, less any that a calculated saddle before that state turns back. Otherwise it's the collisions times the chance of its likeliest reaction that leaves its central atom there. It has a range where a product can fall back or carry that atom off, or where the whole molecule, if it ignored its neighbours, would fill most sites but leaves within a second, as the further step that uses that state up takes a second or no time. Where r²SCAN+rVV10 has a by-product leave within that second, its calculated exit is the further step, and gives no range. By our own criterion the inhibitor stays where a lone molecule takes the layer's form within 100 s at 100 Pa, and then can't return to the gas within a second. A form that loses an H to a metal, or an acidic one to a bare metallic nitride's N or a metal's adsorbed O (whose hop to the metal is assumed), stays instead unless it's over 0.2 eV uphill in free energy, with that H adsorbed or gone as H₂ at 0.1 Pa, and always where we lack the H's energy. The layer is then taken to be complete, unless heat removes one of its molecules, or takes one over the top of a scission on a metal (other than a β hydrogen's), within a second, which may only thin it, and the precursor then has no rate. Nor has it where a form that wouldn't last crosses such a top, or loses one of two fragments other than H, sooner than it returns to the gas. Otherwise, where no form stays the surface is taken to be clean, though a few molecules may still break there, and where only another form does, whose layer wasn't calculated, the precursor has no rate. A layer is full by our own cut-off on what a further molecule gains, and a missing molecule's site is as it was before the inhibitor came. Further bonds, cross-links and reactions of a molecule's leftover ligands are left out, and only a few sorts of loss were searched. A form that has given off a by-product is assumed not to return, though on a hydroxylated oxide it might, by taking a neighbouring OH's proton.", "the_inhibitor's_fate": {"Cu(111)": {"note": "These leave out a possible way of decomposing, which wasn't searched.", "r²SCAN+rVV10": ["stays", "stays", "stays"], "rev-vdW-DF2": ["stays but may not fill its layer", "stays but may not fill its layer", "thins or decomposes"], "optB88-vdW": ["stays", "stays", "thins or decomposes"]}, "SiOCH": {"note": "These leave out its decomposition, which has no calculated rate.", "r²SCAN+rVV10": ["stays", "stays", "stays"], "rev-vdW-DF2": ["stays", "stays", "stays"], "optB88-vdW": ["stays", "stays", "stays"], "HSE06-D3(BJ)": ["stays", "stays", "stays"], "ωB97M-V": ["stays", "stays", "stays"]}}, "log10_of_the_precursor's_uptake_on_Cu(111)_over_that_on_SiOCH": {"without the inhibitor": {"r²SCAN+rVV10": [13.2, 11.5, 10.2], "rev-vdW-DF2": [13.8, 11.9, 10.6], "optB88-vdW": [12.0, 10.5, 9.5], "spread": [1.8, 1.4, 1.1]}}, "at_250_C": {"the inhibitor": "By r²SCAN+rVV10, on Cu(111) the inhibitor stays, and on SiOCH it stays. On Cu(111) the layer's form lasts only if the H that it loses is carried off. On Cu(111) the layer may decompose far sooner than calculated, by a scission that wasn't searched. On Cu(111) no rate is given for the layer's loss by H₂. On SiOCH the layer that we call full hides only 16% of the face, not counting any groups of the face's own. On SiOCH no rate is given for the layer's loss by heat.", "without the inhibitor": "By r²SCAN+rVV10, on Cu(111) the precursor binds by 3.6 eV and stays, and is assumed to be taken up at every collision, which is an upper limit, as any barrier on its way in is left out. On SiOCH the precursor is taken up by reacting (C–H* + RuO₄ → C–(RuO₄·H)*), at about 10^-7 s⁻¹. On SiOCH a reaction whose path wasn't found could be faster. Its calculated uptake is at least tenfold faster on Cu(111) by all 3 methods."}}, "run_times": {"about": "Measured hours of all the calculations that this pair draws on, most of which other records share. A card is a GPU.", "programs": ["dft", "dft", "PET-MAD-S 1.6.0", "simple-dftd3 1.7"], "r²SCAN+rVV10": {"core_hours": 1497.05}, "rev-vdW-DF2": {"core_hours": 204.54}, "optB88-vdW": {"core_hours": 217.54}, "HSE06-D3(BJ)": {"core_hours": 0.62, "card_hours": 0.16}, "ωB97M-V": {"core_hours": 1.51, "card_hours": 0.35}, "searches, and other runs": {"core_hours": 666.28, "card_hours": 0.25}}}